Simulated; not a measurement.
{"formula": "YWB4", "space_group": "Pbam", "property": "orbital make-up of the electronic states", "method": {"name": "r²SCAN, with Löwdin's projections of the states", "program": "our DFT code", "known_error": "In our tests on 61 crystals, our DFT code and VASP agreed within 0.05 eV on a centre and 1 point on a share nine times in ten, but another choice of orbitals often changes a share by 10 to 60% of itself, and typically moves a centre by 0.1 eV, or by 0.3 for an early metal's d and 0.7 for a metal's p."}, "notes": ["Our DFT code projects the states on free atoms' orbitals, made orthogonal by Löwdin's method, and our own script averages over energy, so counts and shares are approximate.", "A shell's centre is the mean energy of the middle 80% of its filled states, over all its element's atoms, and its marks are the means around their 10% and 90% points. Its count includes its share of the bonds, so a formally empty shell has one too.", "Energies are from the valence-band top, and states are counted down to −17 eV. A shell may have gaps between its marks, so its centre is a mean and needn't be a level. Weight in a distant band can pull a mark far out, and the centre too.", "The shares of the highest filled and the lowest empty state are means over any states that are degenerate with them. Those within 0.3 eV can differ, since a flatter band nearby can outweigh that state.", "The rest of the states lies in shells that aren't named, such as most elements' outer s, or in no orbital, as between the atoms. Most metals' empty p shells aren't projected on, so their neighbours' counts and shares take in part of that weight.", "The d shell of Y is wide enough to take in part of the neighbours' states, so its weight in the filled states can be too high.", "These states are calculated without spin–orbit coupling, which would split W 5d.", "The remaining notes are on the crystal's structure and ground state.", "In an intermetallic compound, boride, carbide or silicide of a transition metal, the gap in r²SCAN can be too wide as well as too narrow."], "values": {"filled_shells": {"Y 4d": {"electrons_per_atom": 2.0, "centre_eV": -3.71, "lower_mark_eV": -9.3, "upper_mark_eV": -1.0}, "W 5d": {"electrons_per_atom": 4.8, "centre_eV": -3.29, "lower_mark_eV": -8.1, "upper_mark_eV": -0.6}, "B 2p": {"electrons_per_atom": 2.5, "centre_eV": -4.43, "lower_mark_eV": -9.2, "upper_mark_eV": -1.7}}, "shares_within_0.3_eV_of_the_valence_band_top_percent": {"W 5d": 68, "B 2p": 20, "Y 4d": 7, "the rest": 5}, "shares_within_0.3_eV_of_the_conduction_band_bottom_percent": {"W 5d": 35, "Y 4d": 32, "B 2p": 28, "the rest": 6}, "shares_of_the_highest_filled_state_percent": {"W 5d": 60, "B 2p": 27, "Y 4d": 5, "the rest": 8}, "shares_of_the_lowest_empty_state_percent": {"Y 4d": 38, "W 5d": 33, "B 2p": 25, "the rest": 5}}, "structure": {"cell": {"a": 6.03, "b": 11.652, "c": 3.62}, "sites": [["Y", "4g", 0.1272, 0.1494, 0], ["W", "4g", 0.1297, 0.4161, 0], ["B", "4h", 0.024, 0.693, 0.5], ["B", "4h", 0.1136, 0.5472, 0.5], ["B", "4h", 0.1341, 0.9681, 0.5], ["B", "4h", 0.214, 0.8139, 0.5]], "relaxed_in": "r²SCAN", "starting_structure": "a calculated one from the Materials Project"}, "ground_state": {"method": "r²SCAN", "program": "our DFT code", "energy_above_hull_meV_per_atom": 0, "magnetic_order": "none"}, "run_times": {"this_property": ["Our DFT code, r²SCAN single point with density of states (24 atoms, 120 k-points, 675-point k-mesh for the density of states): 17 s on 16 vCPUs (AMD EPYC)."]}}